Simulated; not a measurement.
{"formula": "TlCuPdCl6", "space_group": "C2", "property": "relaxed structure and formation energy", "method": {"name": "r²SCAN+rVV10", "program": "our DFT code"}, "notes": ["A learned potential took the relaxation's first steps, and DFT finished it. No distortion of lower symmetry was looked for, except any that an order of spins or orbitals brings, so the crystal may be unstable against one.", "The values with spin–orbit coupling rest on a further run, with no atom moved and the spins started along c. All the others leave it out. In our tests on six compounds, our DFT code and VASP differed by 0.01 eV per atom on average in the coupling's effect on the formation energy.", "The hull is built from a list of measured and predicted phases of these elements, in the same method. Most of those were relaxed by a learned potential and then loosely by DFT, which in a few left the potential's cell as it was.", "In our tests the cohesive energies of 22 transition metals missed by 0.4 eV per atom on average, and a compound carries its elements' errors in proportion.", "Without spin–orbit coupling, which lowers free atoms of Tl, Pb, Bi and Po, the cohesive energy is too high.", "A label such as Cl1 counts that element's sites, in the structure's order.", "Our list of phases has no other structure of this formula, so none was compared.", "r²SCAN binds monovalent Cu in halides too weakly against divalent Cu and the metal, by 0.3 to 0.5 eV for each Cu atom in our tests against measurement. So it makes the real CuCl, CuBr and CuI unstable, and halides with less Cu too stable.", "Its gap is called direct or indirect in the zone of the magnetic cell, which is twice as large as the crystal's primitive cell and folds its bands.", "Without a U, the gap in r²SCAN+rVV10 of a compound with moments on an open d shell can be several times too narrow.", "r²SCAN+rVV10 can choose the wrong magnetic order, or give one to a crystal that really has none."], "caution": "Some of these results are doubtful; see the notes after them.", "values": {"formation_energy_eV_per_atom": -0.797, "energy_above_hull_meV_per_atom": 81, "cohesive_energy_eV_per_atom": 2.89, "band_gap_eV": 0.42, "gap_is_direct": true, "least_direct_gap_eV": 0.42, "density_g_per_cm3": 4.16, "volume_Å3_per_atom": 26.04, "magnetic_order": "antiferromagnetic", "kind_of_order_is_decided_in_this_method": true, "net_moment_μB_per_formula_unit": 0.0, "formation_energy_with_spin_orbit_eV_per_atom": -0.778, "band_gap_with_spin_orbit_eV": 0.41, "dimensions_of_bonding": 3, "is_polar": true, "nearest_neighbours_Å": {"Cu–Cl": 2.27, "Pd–Cl": 2.33, "Tl–Cl": 3.06}, "neighbours": {"Tl": "6 Cl (4 at 3.06 and 2 at 3.11 Å) [TlCl₆ octahedron, angles 77 to 108°]", "Cu": "6 Cl (2 at 2.27, 2 at 2.33 and 2 at 2.77 Å) [CuCl₆ octahedron, uneven bonds, angles 82 to 95°]", "Pd": "6 Cl (2 at 2.33, 2 at 2.35 and 2 at 2.59 Å)", "Cl1": "1 Cu at 2.33 Å, 1 Pd at 2.35 Å (Cu–Cl–Pd 96°) and 1 Tl at 3.11 Å", "Cl2": "1 Pd at 2.33 Å, 1 Cu at 2.77 Å and 1 Tl at 3.06 Å", "Cl3": "1 Cu at 2.27 Å, 1 Pd at 2.59 Å (Cu–Cl–Pd 99°) and 1 Tl at 3.06 Å"}, "shortest_distances_of_other_pairs_Å": {"Cu–Pd": 3.48}, "lowest_mixture_of_other_formulas": [{"formula": "Tl2PdCl6", "space_group": "Fm-3m", "share_of_atoms": 0.5, "formation_energy_eV_per_atom": -0.982, "structure_is_by_analogy": true}, {"formula": "CuCl2", "space_group": "C2/m", "share_of_atoms": 0.333, "formation_energy_eV_per_atom": -0.804, "structure_is_from": "the Materials Project"}, {"formula": "PdCl2", "space_group": "P2_1/c", "share_of_atoms": 0.167, "formation_energy_eV_per_atom": -0.712, "structure_is_from": "the Materials Project"}], "energy_above_that_mixture_meV_per_atom": 81}, "structure": {"cell": {"a": 6.598, "b": 10.388, "c": 6.855, "beta": 93.9}, "sites": [["Tl", "2a", 0, 0, 0], ["Cu", "2b", 0, 0.6801, 0.5], ["Pd", "2b", 0, 0.3447, 0.5], ["Cl", "4c", 0.124, 0.5141, 0.702], ["Cl", "4c", 0.1565, 0.1931, 0.7095], ["Cl", "4c", 0.1741, 0.8277, 0.69]], "relaxed_in": "r²SCAN+rVV10", "before_relaxation": {"source": "a calculated one from the Alexandria database", "space_group": "P312", "cell": {"a": 6.428, "c": 6.896}, "sites": [["Tl", "1a", 0, 0, 0], ["Cu", "1d", "1/3", "2/3", 0.5], ["Pd", "1f", "2/3", "1/3", 0.5], ["Cl", "6l", 0.3764, 0.0091, 0.6964]]}}, "notes_on_the_results": {"notes": ["The crystal's relaxation began in space group P312 with 9 atoms in the primitive cell, and didn't keep that symmetry.", "Through its 6 Cl, Tl shares corners with 6 Cu and 6 Pd. Through its 6 Cl, Cu shares edges with 3 Pd, and corners with 6 Tl. Through its 6 Cl, Pd shares edges with 3 Cu, and corners with 6 Tl.", "The formation energy is relative to hcp Tl, fcc Cu, fcc Pd (ferromagnetic in r²SCAN+rVV10, unlike the real metal; the moments lower that metal by about 10 meV per Pd atom) and Cl₂ molecules.", "Against the structure on which the magnetic orders were first compared, the lowest one's relaxation strains the crystal by up to 7.6% and shifts atoms by up to 0.16 Å.", "Spin–orbit coupling changes the gap by at most a third, and on average narrows the direct gaps by under a third of the least one, so the bands are taken not to be inverted by it."], "on_the_method": {"known_error": "On compounds with a large volume per atom in our tests, it missed measured formation enthalpies by 0.06 eV per atom and volumes by 1.7% on average. Its competing phases and elements may have used any of our builds. Put on one zero, their energies agreed within 0.13 meV per atom in nine of ten, but about one magnetic run in fifty ended in another state."}}, "run_times": {"relaxation_and_ground_state": ["The learned potential PET-MAD, first guess at the structure, which DFT may not use (9 atoms): 18 s on 4 vCPUs (AMD EPYC).", "Our DFT code, r²SCAN+rVV10 single point (9 atoms, 4×4×4 k-mesh, spin-polarised): 7.6 min on 4 vCPUs (Intel Xeon).", "Our DFT code, r²SCAN+rVV10 relaxation, 7 runs (spin-polarised): from 14 s (9 atoms, 192 k-points, 2 steps) to 2.6 min (18 atoms, 256 k-points, 5 steps) on 16 vCPUs (Intel Xeon), summing to 8.1 min.", "Our DFT code, r²SCAN+rVV10 single point, 3 runs (9 atoms, 96 k-points, light settings): from 14 s to 30 s (spin-polarised) on 4 vCPUs (Intel Xeon), summing to 67 s.", "Our DFT code, r²SCAN+rVV10 single point, 7 runs (18 atoms, 48 k-points, spin-polarised, light settings): 8 to 19 s each on 16 vCPUs, summing to 1.7 min.", "Our DFT code, r²SCAN+rVV10 single point with band energies, 3 runs (18 atoms, spin-polarised): from 29 s (36 k-points, bands at 12 k-points) to 3.1 min (256 k-points, bands at 108 k-points) on 16 vCPUs (Intel Xeon), summing to 6.2 min.", "Our DFT code, r²SCAN+rVV10+SOC single point with band energies, 2 runs (18 atoms, 36 k-points): 67 s (bands at 12 k-points) and 89 s (with a search for the band edges over many further k-points) on 16 vCPUs (Intel Xeon).", "Together these used 5.5 vCPU-hours."]}}